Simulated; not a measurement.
{"formula": "Sm3Sb5O12", "space_group": "I-43m", "property": "phonon spectrum", "method": {"name": "harmonic phonons by finite displacements in r²SCAN", "program": "Our DFT code for the forces and phonopy 4.13 for the interpolation, with our own scripts for the force constants and sums", "known_error": "In our tests of r²SCAN on insulators without moments, the highest optical frequency at Γ, without any longitudinal shift, was typically 1.3% from the measured one (91 crystals) and the entropy at 298 K 1.2% (62), with nine in ten within about 6 and 4%, but one soft polar mode was 30% too low."}, "notes": ["The force constants are from frozen waves at 3 distinct wavevectors, on a superlattice that is at least 18 Å across.", "The LO–TO splitting is from Born charges and ε∞ found by perturbation theory in our DFT code with r²SCAN.", "The optical frequencies at Γ are without the shift of the longitudinal modes.", "The sums over the modes are given whether or not the crystal survives to each temperature, and leave out anharmonicity and thermal expansion.", "The sums also lack the part of the 4f electrons that are held in the core.", "An instability between the calculated wavevectors could be missed, as could a weak one to a uniform strain.", "The Debye temperature is that of a Debye spectrum with the same mean frequency, and can lie far from the usual one, which rests on the sound waves.", "The dispersion's lines are in the reciprocal axes of the conventional cell, and run from Γ up to the wave that doubles the primitive cell. A point with * is interpolated, which is least sure for the lowest branches, and can make a real mode imaginary. At ζ = 0 the longitudinal modes have their shift for that direction. Only the lowest and the highest modes are listed, and … stands for the rest.", "Our tests of these vibrations against measurement had no crystal with a partly filled 4f shell in the core.", "The values leave out spin–orbit coupling.", "The remaining notes are on the crystal's structure and ground state.", "Sm is calculated as trivalent, with its 4f electrons held in the core, so their moment and levels are left out. Its PAW file is pslibrary's, regenerated with an added f projector that was set by agreement with VASP.", "Sm's empty 4f level may really lie below the conduction band, and narrow the gap.", "The gap in r²SCAN is usually too narrow, unless a real 4f level lies inside it.", "The ground state's values with spin–orbit coupling are our DFT code's without it, plus the changes that VASP finds in r²SCAN, since our DFT code can't add it with our PAW files that hold 4f electrons in the core."], "structure": {"cell": {"a": 10.941}, "sites": [["Sm", "12d", 0.25, 0.5, 0], ["Sb", "8c", 0.2447, 0.2447, 0.2447], ["Sb", "12e", 0.2811, 0, 0], ["O", "24g", 0.0986, 0.0986, 0.3931], ["O", "24g", 0.1388, 0.1388, 0.6636]], "relaxed_in": "r²SCAN", "starting_structure": "a calculated one from the Materials Project"}, "values": {"has_imaginary_modes": false, "highest_frequency_cm-1": 707, "optical_frequencies_at_gamma_cm-1": [60, 60, 60, 74, 74, 74, 80, 80, 80, 93, 93, 93, 100, 100, 100, 101, 112, 112, 113, 113, 113, 123, 123, 140, 140, 140, 141, 141, 141, 143, 144, 144, 144, 150, 150, 150, 165, 169, 169, 169, 199, 199, 199, 214, 214, 217, 217, 217, 237, 237, 237, 241, 244, 244, 244, 247, 247, 247, 254, 254, 254, 257, 257, 290, 290, 290, 291, 291, 308, 308, 308, 312, 312, 312, 329, 334, 334, 369, 372, 372, 372, 432, 432, 432, 435, 435, 435, 472, 474, 474, 474, 516, 516, 540, 540, 540, 560, 560, 560, 573, 573, 581, 581, 581, 610, 626, 626, 626, 645, 645, 645, 665, 665, 681, 681, 681, 684], "highest_longitudinal_frequency_at_gamma_cm-1": 696, "frequencies_at_zone_boundary_cm-1": {"N": [42, 46, 54, 59, 60, 62, 65, 68, 73, 76, 79, 82, 83, 85, 93, 95, 97, 99, 109, 111, 112, 115, 120, 122, 124, 129, 131, 132, 135, 136, 139, 143, 146, 148, 149, 153, 154, 165, 166, 166, 167, 176, 179, 183, 191, 197, 208, 211, 215, 217, 217, 223, 229, 229, 234, 235, 238, 242, 243, 247, 250, 254, 254, 270, 275, 278, 283, 283, 289, 294, 297, 300, 301, 311, 313, 318, 322, 334, 339, 346, 353, 365, 374, 396, 419, 419, 424, 462, 463, 472, 472, 476, 476, 492, 509, 522, 525, 536, 550, 554, 559, 562, 565, 583, 590, 609, 615, 620, 621, 621, 632, 642, 643, 643, 668, 672, 673, 677, 681, 703], "H": [50, 50, 50, 64, 64, 64, 68, 68, 68, 74, 74, 74, 89, 89, 89, 103, 103, 103, 104, 104, 104, 104, 104, 122, 139, 139, 139, 142, 142, 142, 144, 144, 145, 149, 149, 149, 157, 157, 157, 166, 166, 166, 172, 172, 185, 202, 202, 202, 215, 215, 215, 226, 226, 226, 234, 236, 236, 236, 250, 250, 250, 252, 252, 252, 267, 267, 294, 294, 294, 296, 296, 296, 298, 298, 322, 322, 322, 329, 357, 357, 357, 360, 360, 407, 416, 416, 416, 473, 473, 473, 478, 478, 478, 489, 489, 530, 530, 530, 546, 560, 560, 560, 592, 592, 592, 607, 614, 614, 616, 616, 616, 647, 647, 647, 666, 666, 677, 677, 677, 707]}, "dispersion_cm-1": {"(ζ, 0, 0)": {"ζ = 0": [0, 0, 0, 60, 60, 60, 74, 74, 80, 80, 80, 80, 93, 93, 94, 100, 100, 100, 101, 112, 112, 113, 113, 115, 123, 123, 140, 140, 141, 141, 141, "…", 645, 645, 645, 665, 665, 681, 681, 684, 696], "ζ = 1/2*": [35, 35, 58, 60, 61, 61, 66, 66, 78, 79, 81, 81, 82, 86, 90, 90, 101, 101, 104, 110, 112, "…", 666, 670, 675, 680, 680, 704], "ζ = 1": [50, 50, 50, 64, 64, 64, 67, 67, 67, 74, 74, 74, 89, 89, 89, 103, 103, 103, 104, 104, 104, 104, 104, 122, 139, 139, 139, 142, 142, 142, 144, 144, 145, 149, 149, 149, 157, 157, 157, "…", 616, 616, 616, 647, 647, 647, 666, 666, 677, 677, 677, 707]}, "(ζ, ζ, 0)": {"ζ = 0": [0, 0, 0, 60, 60, 60, 74, 74, 80, 80, 80, 80, 93, 93, 94, 100, 100, 100, 101, 112, 112, 113, 113, 115, 123, 123, 140, 140, 141, 141, 141, "…", 645, 645, 645, 665, 665, 681, 681, 684, 696], "ζ = 1/4*": [25, 29, 44, 60, 60, 61, 68, 68, 78, 80, 81, 83, 87, 88, 92, 92, "…", 667, 678, 680, 681, 700], "ζ = 1/2": [42, 46, 54, 59, 60, 62, 65, 68, 73, 76, 79, 82, 83, 85, 93, "…", 672, 673, 677, 681, 703]}, "(ζ, ζ, ζ)": {"ζ = 0": [0, 0, 0, 60, 60, 60, 74, 74, 80, 80, 80, 80, 93, 93, 94, 100, 100, 100, 101, 112, 112, 113, 113, 115, 123, 123, 140, 140, 141, 141, 141, "…", 645, 645, 645, 665, 665, 681, 681, 684, 696], "ζ = 1/2*": [50, 50, 56, 56, 56, 62, 62, 62, 74, 74, 74, 81, 90, 93, 93, 93, 101, 101, 117, 117, 117, 118, 118, 118, 125, 125, 125, 127, 127, 127, 144, 144, 150, 151, 151, 151, "…", 622, 622, 622, 640, 640, 640, 672, 672, 676, 676, 676, 703], "ζ = 1": [50, 50, 50, 64, 64, 64, 67, 67, 67, 74, 74, 74, 89, 89, 89, 103, 103, 103, 104, 104, 104, 104, 104, 122, 139, 139, 139, 142, 142, 142, 144, 144, 145, 149, 149, 149, 157, 157, 157, "…", 616, 616, 616, 647, 647, 647, 666, 666, 677, 677, 677, 707]}}, "density_of_states": {"bin_width_cm-1": 40, "percent_of_modes": [1, 8, 11, 12, 7, 8, 8, 8, 4, 2, 3, 5, 2, 5, 3, 5, 6, 1]}, "mean_frequency_cm-1": 303, "mean_frequency_by_element_cm-1": {"Sm": 138, "Sb": 166, "O": 401}, "debye_temperature_of_the_mean_frequency_K": 581, "widest_gap_cm-1": 18, "branch_groups": [{"branches": 84, "range_cm-1": [0, 407], "kinetic_energy_percent": {"O": 45, "Sb": 34, "Sm": 21}}, {"branches": 30, "range_cm-1": [416, 647], "kinetic_energy_percent": {"O": 94}}, {"branches": 5, "range_cm-1": [665, 684], "kinetic_energy_percent": {"O": 94}}, {"branches": 1, "range_cm-1": [696, 707], "kinetic_energy_percent": {"O": 93}}], "zero_point_energy_meV_per_atom": 56.3, "vibrational_free_energy_meV_per_atom": {"50 K": 56, "100 K": 53, "200 K": 41, "298 K": 20, "600 K": -82, "1000 K": -274}, "vibrational_entropy_J_per_K_mol_atoms": {"50 K": 2.3, "100 K": 7.3, "200 K": 16.7, "298 K": 24.2, "600 K": 39.7, "1000 K": 51.9}, "isochoric_heat_capacity_J_per_K_mol_atoms": {"50 K": 4.5, "100 K": 10.2, "200 K": 16.9, "298 K": 20.2, "600 K": 23.5, "1000 K": 24.4}, "isochoric_specific_heat_at_298_K_J_per_g_K": 0.323, "mean_on_site_force_constant_N_per_m": {"Sm": 227, "Sb": 309, "O": 180}, "rms_displacement_along_one_axis_at_298_K_Å": {"Sm": 0.079, "Sb": 0.079, "O": 0.094}, "rms_displacement_along_one_axis_at_0_K_Å": {"Sm": 0.033, "Sb": 0.035, "O": 0.059}}, "ground_state": {"method": "r²SCAN", "program": "our DFT code", "energy_above_hull_meV_per_atom": 0, "magnetic_order_without_4f_moments": "none"}, "notes_on_the_results": {"notes": ["The zone's boundary is listed only where a wave doubles the cell. The softest mode there has 52% of its kinetic energy on Sb, 36% on Sm and 12% on O, and moves the atoms mostly across the wavevector."]}, "run_times": {"this_property": ["Our DFT code, r²SCAN single point (40 atoms, 32 k-points): 59 s on 4 vCPUs (AMD EPYC).", "Our DFT code, r²SCAN single point, 53 runs: from 34 s (40 atoms, 32 k-points) to 1.9 min (80 atoms, 16 k-points) on 16 vCPUs (AMD EPYC), summing to 68 min.", "Our DFT code, r²SCAN DFPT permittivity and Born charges with their ground state (40 atoms, 3×3×3 k-mesh, 4×4×4 k-mesh for the field's response in a reduced basis): 6.5 min on 16 vCPUs (AMD EPYC).", "phonopy, phonon spectrum and thermal properties from given force constants (40 atoms): 6 s on 4 vCPUs (AMD EPYC).", "phonopy, phonon density of states from given force constants (40 atoms): 3 s on 4 vCPUs (AMD EPYC).", "phonopy, phonon dispersion from given force constants (40 atoms): 3 s on 4 vCPUs (AMD EPYC).", "Together these used 20 vCPU-hours."]}}